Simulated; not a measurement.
{"formula": "Pd2AgBi", "space_group": "Fm-3m", "property": "Bader charges", "method": {"name": "r²SCAN, with Bader's analysis of the density", "program": "our DFT code", "known_error": "In our tests on over 100 crystals, our DFT code's and VASP's mean charges of an element differed by 0.01 e in the median, and by about 0.3 e at most, in perchlorates, where our DFT code's match a calculation with all the electrons."}, "notes": ["A Bader charge is not an oxidation state: in a salt it's usually smaller, and in an alloy it also counts how the atoms share the space.", "Our own script averages the atoms' charges, and gives any maximum of the density on a bond between two like atoms of a non-metal or metalloid to those atoms.", "Electrons between the atoms, as in an electride, count as an atom's unless the density has a maximum there.", "The values leave out spin–orbit coupling."], "values": {"mean_charges_e": {"Pd": -0.29, "Ag": 0.07, "Bi": 0.5}, "mean_basin_volumes_Å3": {"Pd": 17.7, "Ag": 16.8, "Bi": 20.5}}, "structure": {"cell": {"a": 6.626}, "sites": [["Pd", "8c", 0.25, 0.25, 0.25], ["Ag", "4a", 0, 0, 0], ["Bi", "4b", 0.5, 0.5, 0.5]], "relaxed_in": "r²SCAN", "starting_structure": "a calculated one from the Materials Project"}, "ground_state": {"method": "r²SCAN", "program": "our DFT code", "energy_above_hull_meV_per_atom": 17, "magnetic_order": "none"}, "run_times": {"this_property": ["Our DFT code, r²SCAN single point with Bader charges (4 atoms, 14×14×14 k-mesh): 9 s on 4 vCPUs (AMD EPYC)."]}}